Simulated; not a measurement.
{"formula": "Sr2MgPd4Ge3", "space_group": "P-4m2", "property": "plasma frequency and Fermi velocity", "method": {"name": "r²SCAN", "program": "The DFT code and BoltzTraP2 26.3.1", "known_error": "In our tests on 28 metals, its plasma frequencies missed the measured ones by 13% in the median and were mostly too high, most of all in the magnets Fe and FeSn, at 1.7 and 2.6 times the measured."}, "notes": ["BoltzTraP2 interpolated the bands from 1650 irreducible k-points. The sums over the Fermi surface are at 300 K, without spin–orbit coupling. The plasma frequency is Drude's, unscreened. All electrons are taken to have one mean free path λ, which isn't calculated. Correlations that make electrons heavier are left out."], "structure": {"cell": {"a": 4.371, "c": 10.517}, "sites": [["Sr", "2g", 0, 0.5, 0.2566], ["Mg", "1a", 0, 0, 0], ["Pd", "1c", 0.5, 0.5, 0.5], ["Pd", "1d", 0, 0, 0.5], ["Pd", "2g", 0, 0.5, 0.8623], ["Ge", "1b", 0.5, 0.5, 0], ["Ge", "2g", 0, 0.5, 0.622]], "relaxed_in": "r²SCAN", "starting_structure": "a calculated one from the Alexandria database"}, "values": {"plasma_frequency_eV": 4.49, "rms_fermi_velocity_1e5_m_per_s": 5.46, "resistivity_times_mean_free_path_1e-16_ohm_m2": 14.0, "lowest_plasma_frequency_eV": 3.64, "highest_plasma_frequency_eV": 4.86, "resistivity_times_mean_free_path_along_best_axis_1e-16_ohm_m2": 11.6, "resistivity_times_mean_free_path_along_worst_axis_1e-16_ohm_m2": 24.1}, "ground_state": {"method": "r²SCAN", "program": "dft", "energy_above_hull_meV_per_atom": 30, "magnetic_order": "none"}, "notes_on_the_results": {"notes": ["The plasma frequency is 4.86 eV in the ab plane and 3.64 along c, with a root mean square of 4.49. On their own k-mesh, these sums have 0.52 states per eV and atom at the Fermi level.", "The resistivity times λ is 11.6 × 10⁻¹⁶ Ω m² in the ab plane and 24.1 along c, with a harmonic mean of 14.0."]}, "run_times": {"this_property": ["r²SCAN single point with band energies (10 atoms, 256 k-points, bands at 50 k-points): 29 s on 4 vCPUs (AMD EPYC).", "r²SCAN single point with band energies, 9 runs (10 atoms, 256 k-points): from 15 s (bands at 115 k-points) to 37 s (bands at 320 k-points) on 16 vCPUs (AMD EPYC), summing to 4.6 min.", "BoltzTraP2, band interpolation and Boltzmann transport, 5 runs (10 atoms): from 5 s (7 bands, 50 irreducible k-points) to 19 s (8 bands, 1,650 irreducible k-points) on 4 vCPUs (AMD EPYC), summing to 42 s.", "Together these used 78 vCPU-minutes."]}}